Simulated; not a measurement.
{"film": "amorphous InGaZnO₄ (cooled at 270 K/ps)", "defect": "one added H", "method": "Plane-wave PAW DFT in VASP 6.6.1, with the potentials In_d, Ga_d_GW, Zn, O and H, at 450 eV, in a periodic amorphous cell of about 72 metal atoms, made self-consistent at the one k-point (¼, ¼, ¼). Each run begins with a rough one in PBEsol, which in a charged cell gives a BRMIX warning, as it starts from neutral atoms. Every run is a single point at a structure that r²SCAN relaxed in our DFT code, in a cell that a learned potential had quenched. A defect's structure is a minimum from a search about one site. It needn't be the lowest there, nor its charge the stable one. The cell has one defect for about 100 O, and a uniform background cancels any charge. Its O are matched to the perfect film's by the least movement, which also names any vacant site, and a distance from the defect is from the nearest of that site and its H. r²SCAN and LAK are meta-GGAs, and HSE06 is a screened hybrid. A quadrupole coupling, as NMR sees it, is C_Q = eQV_zz/h, where V_zz is the largest principal value in size of the electric field gradient at the nucleus, with the atoms at rest and no spin. η is that tensor's asymmetry, from 0 to 1, and near 1 the sign of C_Q means little. Q is 2.85783 for ²H, −25.58 for ¹⁷O, 772 for ¹¹⁵In, 107 for ⁷¹Ga and 122 for ⁶⁷Zn, in mb (Pyykkö, Mol. Phys. 116, 1328, 2018), the last good to 8%. The cores are frozen, so their polarisation is left out. The atoms described are any H, any hydroxyl's O, the nearest metal to any H on metal and, where electrons are trapped, the nearby metal or pair of metals whose spheres gain most s electrons in r²SCAN. Beside an H, those must also match the metals that hold the electrons in our DFT code. If that leaves no O or no metal, the most changed one is added, which is that within 4 Å whose 1s level the defect moves most, up or down. In, Ga and Zn count as bonded to O within 2.65, 2.35 and 2.5 Å, and to H within 2.45, 2.2 and 2.25, and H to O within 1.3.", "film's_making": "The film is modelled by 8 cubic, periodic and stoichiometric cells of 168 atoms, with no surface and no hydrogen of their own. A learned potential cooled each from a melt, at 270 K/ps from 1,900 to 700 K, at no pressure. r²SCAN relaxed the cells to zero pressure, though a cube keeps a shear stress of about 1 GPa, and aged them: it put a vacancy (neutral, and +2) or a proton at each O, or a hydride beside each metal atom, relaxed, undid that and relaxed again, and kept any form that was over 0.04 eV lower with no O–O or metal–metal bond. A wider search can still find lower ones. A sputtered or ALD film isn't made so, and its structure may differ.", "known_errors": "Against PySCF's r²SCAN with all electrons in 11 small molecules, the gradients at In, Ga and Zn were on average 10 to 12% too small with the usual potentials, and 2 to 4% with semicore ones, which free the next s and p shells. With either they were about 4% too small at O, and 3% too large at H. In four cells of amorphous InGaZnO₄, semicore potentials raised In's by 10%, Ga's by 9% and Zn's by 4%. No value here is corrected for that. In five defects' cells with the usual potentials, a cutoff of 600 eV or four k-points moved an element's in r²SCAN by under 1% on average. No larger cell was tried, and no second code has repeated a film.", "lab_check": "Against seven measured couplings of Zn, Ga and O in crystalline oxides and hydroxides, r²SCAN's median miss was 20%, which misses our bar of 15%, LAK's 20% and HSE06's 18%. r²SCAN's were 20 to 26% too small at three Ga, 43% at the one Zn, and up to 17% too large at three O. With semicore potentials, which we tried afterwards, its median miss was 18%. We found none at In or H, or in a film.", "series": "Quadrupole couplings: added H atoms in amorphous InGaZnO₄ (cooled at 270 K/ps)", "cell": {"name": "cell 8, site 81", "atoms_with_no_defect": "In24 Ga24 Zn24 O96", "side_Å": 12.96, "film's_density_g/cm³": 5.75}, "charge": "+1", "hydrogen_is": "a hydroxyl", "atoms_within_4_Å_of_the_defect_or_described_below,_by_their_numbers_in_this_cell,_xyz_in_Å": "H 168: 0.00 0.00 0.00; O 128: -0.75 -0.47 0.38; O 94: 1.93 -1.21 -0.23; Ga 36: 0.65 2.06 -0.92; O 102: -1.10 2.06 -0.35; In 11: 0.42 -2.09 1.22; Ga 34: -2.12 0.98 0.88; O 106: 1.94 1.55 0.32; O 166: 0.97 0.76 -2.30; Zn 62: -1.96 -1.24 -1.21; Ga 31: 1.43 -1.08 -1.98; O 151: -0.32 -1.50 -2.39; O 81: 1.69 -0.53 2.35; Ga 33: 2.89 -0.05 0.91; O 134: -3.41 0.22 -0.25; O 126: -0.19 -3.51 -0.20; O 124: -2.69 -0.14 2.29; Zn 50: -0.76 0.34 -3.45; O 92: -0.91 -2.54 2.74; O 109: -2.93 -2.50 -0.03; O 138: -2.67 -0.37 -2.90", "nuclei": [{"nucleus": "²H of atom 168", "is": "a hydroxyl's H", "neighbours_(and_how_many_O_each_metal_has)": "nearest O at 0.964 and 2.29 Å; its O has Ga at 2.06 Å (5 O), Zn at 2.14 Å (5 O), In at 2.17 Å (6 O)", "C_Q_MHz": {"r²SCAN": 0.306, "LAK": 0.307, "HSE06": 0.309}, "η": {"r²SCAN": 0.05, "LAK": 0.05, "HSE06": 0.05}}, {"nucleus": "¹⁷O of atom 128", "is": "a hydroxyl's O", "neighbours_(and_how_many_O_each_metal_has)": "Ga at 2.06 Å (5 O), Zn at 2.14 Å (5 O), In at 2.17 Å (6 O); H at 0.964 Å", "from_the_defect_Å": 0.96, "in_the_perfect_film": "Ga at 1.92 Å (5 O), Zn at 1.98 Å (5 O), In at 2.08 Å (6 O)", "moved_from_there_Å": 0.19, "in_the_perfect_film_in_r²SCAN": {"C_Q_MHz": 3.94, "η": 0.6}, "C_Q_MHz": {"r²SCAN": -6.15, "LAK": -6.5, "HSE06": -6.14}, "η": {"r²SCAN": 0.42, "LAK": 0.35, "HSE06": 0.47}}, {"nucleus": "⁷¹Ga of atom 34", "is": "the most changed metal within 4 Å", "neighbours": "O at 1.88, 1.89, 1.93, 1.93 and 2.06 Å; nearest metal Zn at 2.96 Å", "from_the_defect_Å": 2.49, "in_the_perfect_film": "O at 1.90, 1.92, 1.92, 1.94 and 2.00 Å; nearest metal Zn at 2.91 Å", "moved_from_there_Å": 0.12, "in_the_perfect_film_in_r²SCAN": {"C_Q_MHz": 16.0, "η": 0.4}, "C_Q_MHz": {"r²SCAN": 15.9, "LAK": 16.1, "HSE06": 16.5}, "η": {"r²SCAN": 0.95, "LAK": 0.95, "HSE06": 0.96}}], "other_atoms_within_4_Å": {"columns": "the atom (and its neighbours), its distance from the defect in Å, C_Q in MHz in the perfect film in r²SCAN, the same here in r²SCAN, LAK and HSE06, and η here in r²SCAN", "rows": ["O 94 (InGa2) 2.29 5.50 5.64 5.43 5.76 0.60", "Ga 36 (4 O) 2.34 -17.5 15.9 15.9 16.5 0.17", "O 102 (Ga2Zn) 2.36 4.60 5.00 4.75 5.19 0.84", "In 11 (6 O) 2.46 -135 -72 -71 -78 0.26", "O 106 (InGa2) 2.51 5.62 5.47 5.01 5.74 0.69", "O 166 (Ga2Zn2) 2.61 -2.09 -2.35 -2.25 -2.46 0.14", "Zn 62 (5 O) 2.62 21.3 20.5 21.0 20.7 0.83", "Ga 31 (4 O) 2.67 -20.1 18.0 17.9 18.5 0.69", "O 151 (GaZn3) 2.84 -3.16 -3.18 -3.04 -3.26 0.77", "O 81 (In3Ga) 2.95 -2.69 -2.40 -2.27 -2.49 0.67", "Ga 33 (4 O) 3.03 -23.8 -25.0 -25.5 -26.2 0.30", "O 134 (InGa2Zn) 3.43 3.43 2.82 2.56 2.98 0.80", "O 126 (InGa2) 3.53 5.69 5.71 5.33 5.92 0.25", "O 124 (In2Ga) 3.53 5.46 5.68 5.30 5.94 0.41", "Zn 50 (5 O) 3.55 -18.9 -18.8 -19.2 -19.4 0.99", "O 92 (In3) 3.84 4.27 4.38 3.92 4.74 0.14", "O 109 (InGaZn) 3.85 6.08 6.18 5.80 6.37 0.63", "O 138 (InGaZn2) 3.96 1.81 1.50 1.34 1.66 0.51"]}, "run_times": ["r²SCAN ground state, with core levels and field gradients, in VASP, 2 runs (168 to 169 atoms): 765 to 797 s each on 16 vCPUs (AMD EPYC, Intel Xeon).", "LAK ground state, with core levels and field gradients, in VASP (169 atoms): 927 s on 16 vCPUs (Intel Xeon).", "HSE06 ground state, with core levels and field gradients, in VASP (169 atoms): 3,532 s on 16 vCPUs (Intel Xeon)."]}